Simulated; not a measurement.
{"formula": "GaN", "space_group": "P6_3mc", "property": "point defect", "of": {"defect": "Si on Ga's site"}, "method": {"name": "r²SCAN supercell at one k-point, searched from several starting structures in PBEsol, corrected for its size, and set against HSE06's band edges, with the energies of the states that are stable or nearly so from a larger supercell of 140 atoms", "program": "VASP 6.6.1, with our DFT code for the band edges and the permittivity, and pydefect 0.10.1 for the correction", "known_error": "Twenty donors' levels were 0.15 eV from measured ones on average, but the seven deeper than 0.1 eV were 0.4 off and the worst 1.4; formation energies were 0.5 eV off for Schottky and Frenkel pairs, nearly all in halides, and a like calculation of neutral oxygen vacancies was 0.8 eV off; those tests had no larger supercell."}, "notes": ["Charges from +1 to −1 were calculated, in a supercell of 72 atoms whose images lie 9.5 Å apart. There, at one mean-value k-point, away from Γ, VASP relaxed eight defect structures with PBEsol, and then, with r²SCAN, the best at each charge that the defect held. A relaxation stops, often at its first step in the second functional, once it is predicted to gain under 4 meV more in the first or 8 meV in the second, and that gain is counted. One that runs out of steps may have up to 50 meV left. The size correction (after Kumagai and Oba) uses a static permittivity of 9.6 to 10.6 by axis.", "A DX centre isn't ruled out, since the search has missed that deep state of charge −1 in other such donors. Only the nearest neighbours are listed, so longer bonds may be left out. HSE06 often makes so wide a gap too narrow, by a few tenths of an eV or, in the widest, by over 2 eV, so levels may lie further from one edge or both than is given, and one just inside the true gap may be missed. The edges' error also passes into the formation energies of charged states, and of those with a shallow or localised carrier.", "The remaining notes are on the crystal's structure and ground state.", "The gap in r²SCAN is typically 20 to 30% too narrow, by our tests."], "values": {"host_band_gap_eV": 3.2, "stable_charges": [1, 0], "further_charges_may_be_stable": true, "transition_levels": [{"charges": "+1/0", "above_valence_band_eV": 3.17, "below_conduction_band_eV": 0.03, "kind": "shallow donor"}], "formation_energy_with_fermi_level_at_valence_band_top_eV": {"+1": -2.14, "0": 1.03}, "formation_energy_with_fermi_level_in_mid_gap_eV": -0.54, "growth_for_these_energies": {"favours_the_defect": "most", "chemical_potentials_from_elements_at_0_K_eV": {"Si": -1.25, "Ga": 0.0}, "in_equilibrium_with": ["elemental Ga", "solid Si₃N₄ from the Materials Project"]}}, "measured": ["Measured on GaN (P63mc): defect level below the conduction band 30.2 meV (for Si, shallow donor, low temperature, two-electron transition photoluminescence).", "Measured on GaN (P63mc): defect level below the conduction band 30 meV (for Si, shallow donor, Ga site, approximate).", "Measured on GaN (P63mc): defect level below the conduction band 0.02 eV (for Si, shallow donor, activation energy).", "Measured on GaN (P63mc): defect level below the conduction band 17 meV (for Si, donor, activation energy).", "Measured on GaN (wurtzite, P63mc): defect level below the conduction band 0.02 eV (for Si, donor, minimum ionisation energy).", "Measured on GaN (wurtzite, P63mc): defect level below the conduction band 29 meV, or 0.029 eV (for Si, donor, infrared spectroscopy)."], "structure": {"cell": {"a": 3.183, "c": 5.183}, "sites": [["Ga", "2b", "1/3", "2/3", 0], ["N", "2b", "1/3", "2/3", 0.3768]], "relaxed_in": "r²SCAN", "starting_structure": "a calculated one from the Materials Project"}, "ground_state": {"method": "r²SCAN", "program": "our DFT code", "energy_above_hull_meV_per_atom": 0, "magnetic_order": "none"}, "notes_on_the_results": {"notes": ["Aligned by the mean electrostatic potential, HSE06's valence-band top lies 0.56 eV below r²SCAN's, and its conduction-band bottom 0.30 eV above r²SCAN's, whose gap is 2.34 eV with the supercell's settings. Unless it is said below, a deep level stays put while those edges move, so its depth changes by that edge's shift.", "With r²SCAN, VASP also relaxed the states that are stable or nearly so in a larger supercell, of 140 atoms whose images lie 12.2 Å apart, and corrected them likewise. That changed their energies by −0.06 eV at +1. The results include those changes, while the structures and any other state's energy are the first cell's. Counting from the valence-band top, the first cell alone gave (+1/0) shallow, about 0.027 eV from the conduction-band bottom by a hydrogen-like model.", "The level (+1/0) is shallow: no deeper state of its electron was found by a search that began in PBEsol, and a hydrogen-like model with a calculated band mass of 0.19 free-electron masses binds it by roughly 0.027 eV.", "At a charge of +1, it has 4 N at 1.78 Å, where Ga had 4 N at 1.95 Å.", "N₂ is taken as no richer than at 1000 K and 1 bar, and all else is at 0 K. With the Fermi level less than 2.14 eV above the valence-band top its energy is below zero, so it would form until it had pushed the Fermi level back."]}, "run_times": {"this_property": ["Our DFT code, r²SCAN single point (4 atoms, 245 k-points): 5 s on 4 vCPUs (AMD EPYC).", "Our DFT code, HSE06 single point (4 atoms, 245 k-points): 9 s on 16 vCPUs (AMD EPYC).", "Our DFT code, r²SCAN single point with band energies (4 atoms, 486 k-points, bands at 4 k-points): 3 s on 4 vCPUs (AMD EPYC).", "Our DFT code, r²SCAN DFPT Γ-point phonons, permittivity and Born charges with their ground state (4 atoms, 486 k-points, 486-point k-mesh for the density and further k-points of its own for the field's response): 17 s on 4 vCPUs (AMD EPYC).", "pydefect, finite-size charge corrections, 8 runs: 2 s each on 4 vCPUs, summing to 16 s.", "Its runs, timed or not, include those on the perfect crystal, and any on an element, but not those behind its hull of competing phases."]}}